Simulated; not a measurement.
{"formula": "MgCoGeO4", "space_group": "Imma", "property": "magnetic ordering temperature, exchange couplings and magnons", "method": {"name": "r²SCAN+U (U = 2.3 eV on Co) fit to collinear orders' energies, with a classical Monte Carlo", "program": "The DFT code and UppASD 6.0.2", "known_error": "On oxides and fluorides with a U it was mostly too low, and came within a quarter of the measured ordering temperature for 7 of 9 in our first test but only 1 of 11 in a second, where it gave 0.1 to 2 times the measured one, and it was far too high for a ferromagnetic iodide."}, "notes": ["The couplings are from the energies of collinear orders, with the relaxed crystal held. 15 runs were made, in cells of up to 28 atoms. The k-meshes have 32 to 72 points.", "The magnons are from linear spin-wave theory without anisotropy.", "The Curie–Weiss temperature is much rougher than an ordering temperature, and can have the wrong sign where couplings compete.", "A coupling's neighbours are the number of such pairs that an atom of its first site has, on average.", "With the same couplings, quantum spins S would have mean-field and Curie–Weiss temperatures (S + 1)/S times as large as these classical ones.", "With a U the couplings and magnons may still be too strong. Classical spins order too low, which can hide that in the temperature.", "The remaining notes are on the crystal's structure and ground state.", "In our tests on oxides, the gap in r²SCAN with a U missed measured ones by 0.5 eV on average, and was about as often too wide as too narrow.", "r²SCAN+U can choose the wrong magnetic order, or give one to a crystal that really has none."], "values": {"neel_temperature_K": 13, "mean_field_temperature_K": 21, "curie_weiss_temperature_K": -38, "model_keeps_the_order": true, "magnon_bandwidth_meV": 4.7, "fastest_magnon_speed_km_per_s": 2.4, "slowest_magnon_speed_km_per_s": 1.2, "mean_spins_with_what_they_induce_μB": {"Co": 3.0}, "chief_couplings": [{"pair": "Co–Co", "distance_Å": 2.93, "neighbours": 2, "spins": "opposed", "J_meV": -1.54}, {"pair": "Co–Co", "distance_Å": 5.19, "neighbours": 4, "spins": "parallel", "J_meV": -0.1}, {"pair": "Co–Co", "distance_Å": 5.85, "neighbours": 2, "spins": "parallel", "J_meV": -0.6}, {"pair": "Co–Co", "distance_Å": 5.85, "neighbours": 2, "spins": "parallel", "J_meV": -0.33}, {"pair": "Co–Co", "distance_Å": 5.96, "neighbours": 4, "spins": "opposed", "J_meV": -1.02}, {"pair": "Co–Co", "distance_Å": 5.96, "neighbours": 4, "spins": "opposed", "J_meV": -0.08}, {"pair": "Co–Co", "distance_Å": 6.53, "neighbours": 4, "spins": "opposed", "J_meV": -0.04}]}, "structure": {"cell": {"a": 5.84, "b": 5.854, "c": 8.58}, "sites": [["Mg", "4e", 0, 0.25, 0.611], ["Co", "4a", 0, 0, 0], ["Ge", "4c", 0.25, 0.25, 0.25], ["O", "8h", 0, 0.0278, 0.2499], ["O", "8i", 0.2409, 0.25, 0.0339]], "relaxed_in": "r²SCAN+U (U = 2.3 eV on Co)", "starting_structure": "a calculated one from the Alexandria database"}, "ground_state": {"method": "r²SCAN+U", "program": "dft", "energy_above_hull_meV_per_atom": 38, "magnetic_order": "antiferromagnetic"}, "notes_on_the_results": {"notes": ["They are fitted to E = −Σ J e·e over pairs of unit vectors, so a positive J favours parallel spins. There are 7 couplings, out to 6.5 Å, which take in those of longer bonds. The fit misses the energies by 0.01 meV per spin, where those energies span 7.7 meV per spin.", "All of one atom's couplings add up to: Co +5.43 meV. In such a sum each counts as positive where it favours this order. In the model, parallel spins lie 7.7 meV per spin above this order, with the structure held.", "In the model this order is stable against every small turn, so no spiral, canting or other order lies lower."]}, "run_times": {"this_property": ["r²SCAN+U single point, 5 runs (spin-polarised): from 13 s (14 atoms, 72 k-points) to 27 s (28 atoms, 36 k-points) on 4 vCPUs (AMD EPYC), summing to 99 s.", "r²SCAN+U single point, 10 runs (28 atoms, 32 k-points, spin-polarised): 9 to 17 s each on 16 vCPUs (AMD EPYC), summing to 2.3 min.", "UppASD, classical Heisenberg Monte Carlo temperature scan with the model's ground state and spin waves (4 spins and 44 couplings per cell, supercells of some thousands of spins): 14 s on 16 vCPUs (Intel Xeon).", "Together these used 47 vCPU-minutes."]}}